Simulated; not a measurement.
{"formula": "SnTaS2", "space_group": "P6_3/mmc", "property": "electron–phonon coupling and superconductivity", "method": {"name": "Harmonic phonons and their coupling to the electrons by linear response in PBEsol, with spin–orbit coupling, and then the isotropic Eliashberg equations, with an assumed μ* of 0.13, the conventional value (arXiv:cond-mat/9604124), which we take at the phonons' root mean square energy", "program": "dft", "known_error": "In our tests on 11 heavy superconductors it gave 0.4 to 3.4 times the measured transition temperatures, and typically 0.8 times."}, "notes": ["The mesh of phonons stands for a supercell 13 Å wide. The electrons' smearing of 0.4 eV, with which the phonons were calculated, can hide a weak charge-density wave. For the sums over the Fermi surface, the phonons and their coupling were interpolated onto a much denser mesh.", "Our own script gets the gap at 0 K, which is Δ and not 2Δ, from the isotropic transition by Mitrović's fit, the coherence length from that gap, and the penetration depth from λ and the plasma energy, as means over directions for a crystal without defects.", "It's in PBEsol since we don't run r²SCAN's linear response with spin–orbit coupling."], "caution": "Some of these results are doubtful; see the notes after them.", "structure": {"cell": {"a": 3.328, "c": 17.516}, "sites": [["Sn", "2a", 0, 0, 0], ["Ta", "2c", "1/3", "2/3", 0.25], ["S", "4e", 0, 0, 0.1615]], "relaxed_in": "r²SCAN", "starting_structure": "a measured one from the Crystallography Open Database"}, "values": {"electron_phonon_coupling_lambda": 0.51, "lambda_by_the_element_that_moves": {"Sn": 0.26, "Ta": 0.16, "S": 0.08}, "three_lowest_branches_share_of_lambda_percent": 31, "most_strongly_coupled_share_of_the_zone_that_gives_half_of_lambda_percent": 34, "superconducting_temperature_K": 0.92, "superconducting_temperature_at_other_mu_star_K": {"0.10": 1.6, "0.16": 0.49}, "superconducting_temperature_anisotropic_K": 1.4, "superconducting_temperature_by_mcmillans_formula_K": 1.1, "superconducting_temperature_by_allen_and_dynes_formula_K": 1.1, "superconducting_gap_meV": 0.14, "gap_spread_percent": 120, "london_penetration_depth_nm": 55, "coherence_length_nm": 660, "sommerfeld_coefficient_with_phonon_enhancement_mJ_per_K2_per_mol_of_formula_units": 4.7, "states_of_both_spins_at_fermi_level_per_eV_per_atom": 0.33, "plasma_energy_eV": 4.4, "root_mean_square_fermi_speed_1e6_m_per_s": 0.67, "coupling_weighted_logarithmic_mean_phonon_energy_meV": 12, "coupling_weighted_root_mean_square_phonon_energy_meV": 18, "lambda_times_mean_square_phonon_energy_meV2": 170, "phonon_energy_below_which_half_of_lambda_lies_meV": 12, "highest_phonon_energy_meV": 49}, "measured": ["The measured electron–phonon coupling is 0.57, by McMillan's formula, from the Debye and critical temperatures, on a polycrystal (Ash et al., arXiv:2201.12551, 2022).", "The measured superconducting critical temperature is 3 K, by electrical resistivity, on a single crystal (Ma et al., Materials, 2026).", "The measured Sommerfeld coefficient is 4.45 mJ/K² per mole of formula units, at a low temperature, from the heat capacity, on a single crystal (Chen et al., arXiv:1905.01450, 2019).", "The coupling isn't measured directly. It is fitted to a tunnelling spectrum, or worked out from the critical temperature with an assumed Coulomb repulsion.", "A measured coefficient includes the enhancement of the electrons' mass by phonons and by spin fluctuations.", "Measured: Sommerfeld coefficient 1.11 mJ/(K² mol of atoms) (at a low temperature, from the heat capacity, on a single crystal).", "Measured: electron–phonon coupling constant 0.57 (polycrystal, by McMillan's formula, McMillan formula from Tc and Debye temperature).", "Measured: electron–phonon coupling constant 0.66 (by McMillan's formula, McMillan formula from Tc and Debye temperature).", "Measured: superconducting temperature 2.95 K."], "ground_state": {"method": "r²SCAN", "program": "dft", "energy_above_hull_meV_per_atom": 2, "magnetic_order": "none"}, "notes_on_the_results": {"notes": ["A separate calculation in r²SCAN, without spin–orbit coupling, found an imaginary harmonic phonon, of 2.7i meV. So the crystal may distort, or its softest phonons may depend much on the method or the meshes, and these values may be well off.", "The values aren't for the structure given, but for the one to which it relaxes again in PBEsol without spin–orbit coupling, where its volume is 2.8% smaller.", "The density of states is averaged over much less than 0.1 eV, and a mean over that range differs from it.", "The anisotropic transition temperature is from equations that let the gap vary over the Fermi surface, and follow the density of states away from the Fermi level. At a quarter of that temperature, the middle 90% of the states at the Fermi level have gaps of 0.09 to 0.30 meV, a spread of 119% of their mean.", "With an eighth of the points on the mesh for the Fermi surface, λ comes out 6% higher, and the transition 0.3 K higher. That is usually mostly the coarser mesh's own error, and no error bar. The full mesh's density of states is within 3% of the converged one. The phonons' own mesh wasn't refined. At q = (0, 0, 0.5) and q = (0.5, 0, 0.5) in the reciprocal axes of the cell that is given, where a distortion would double the primitive cell, the phonons are merely interpolated, so an instability there could be missed.", "The remaining notes are on the crystal's structure and ground state.", "Spin–orbit coupling takes the ground state's density of states at the Fermi level from 0.25 to 0.31 per eV per atom."]}, "run_times": {"this_property": ["PBEsol single point, 2 runs (8 atoms): 7 s (98 k-points) and 13 s (675 k-points) on 4 vCPUs (Intel Xeon).", "PBEsol relaxation (8 atoms, 363 k-points, 5 steps): 14 s on 4 vCPUs (Intel Xeon).", "PBEsol+SOC DFPT electron–phonon coupling with its ground state, Boltzmann resistivity and Eliashberg equations (8 atoms, 432 k-points, 16-point q-mesh, 8,192-point fine k- and q-mesh): 45 min on 60 vCPUs (Intel Xeon).", "Together these used 45 vCPU-hours."]}}